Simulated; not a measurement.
{"formula": "BaPd4B", "space_group": "Pnma", "property": "phonon-limited electrical resistivity", "method": {"name": "Harmonic phonons and their coupling to the electrons by linear response in r²SCAN, without spin–orbit coupling, and then the Boltzmann equation, whose result our own script scales to the converged plasma energy", "program": "dft", "known_error": "In our tests it gave 0.35 to 1.6 times the measured resistivities of 37 compounds, and typically 0.85 times."}, "notes": ["The mesh of phonons stands for a supercell 12 Å wide. The electrons' smearing of 0.4 eV, with which the phonons were calculated, can hide a weak charge-density wave. For the sums over the Fermi surface, the phonons and their coupling were interpolated onto a much denser mesh.", "The resistivity that is given without an axis is the inverse of the conductivity's mean over directions, the mean free path is a mean too, and the plasma energy a root mean square.", "In our tests on 20 superconductors, λ in r²SCAN was typically 1.5 times the value inferred from experiment."], "caution": "Some of these results are doubtful; see the notes after them.", "structure": {"cell": {"a": 6.14, "b": 5.642, "c": 12.064}, "sites": [["Ba", "4c", 0.1862, 0.25, 0.1645], ["Pd", "4c", 0.1077, 0.25, 0.7323], ["Pd", "4c", 0.4364, 0.25, 0.5595], ["Pd", "8d", 0.1664, 0.506, 0.4185], ["B", "4c", 0.097, 0.25, 0.5517]], "relaxed_in": "r²SCAN", "starting_structure": "a calculated one from the Materials Project"}, "values": {"resistivity_300K_microohm_cm": 25, "resistivity_by_axis_300K_microohm_cm": {"a": 14, "b": 30, "c": 57}, "resistivity_rise_300K_percent_per_K": 0.37, "resistivity_77K_microohm_cm": 4.3, "resistivity_of_8nm_wire_along_best_of_three_axes_300K_microohm_cm": 34, "current_weighted_mean_free_path_300K_nm": 13, "drude_lifetime_300K_fs": 25, "electronic_thermal_conductivity_by_wiedemann_franz_300K_W_per_m_K": 30, "plasma_energy_eV": 2.8, "plasma_energy_by_axis_eV": {"a": 3.7, "b": 2.6, "c": 1.9}, "root_mean_square_fermi_speed_1e6_m_per_s": 0.48, "states_of_both_spins_at_fermi_level_per_eV_per_atom": 0.23, "electron_phonon_coupling_lambda": 0.18, "transport_electron_phonon_coupling": 0.18, "phonon_energy_below_which_half_of_the_transport_coupling_lies_meV": 12, "phonon_energy_below_which_half_of_the_resistivity_at_77K_lies_meV": 9.7}, "ground_state": {"method": "r²SCAN", "program": "dft", "energy_above_hull_meV_per_atom": 0, "magnetic_order": "none"}, "notes_on_the_results": {"notes": ["In μΩ cm, the resistivity is 1207 times the transport coupling, λ_tr, over the square of the plasma energy in eV, times 0.93 for how fully 300 K excites the phonons, and times 0.99 for the rest: the current favours the states that scatter least, and the bands change within kT of the Fermi level. The rise with temperature and the value at 77 K are by Ziman's formula, which at 77 K lay 10 to 80% above the full Boltzmann equation in our tests.", "The wire is a square one along a, the best of three directions at right angles, whose walls scatter every electron diffusely. Wires in other directions may differ: in our two tests on cubic metals, they gave up to 7% more in NiAl, and about twice as much in ReO₃.", "The mean free path isn't scaled to the converged plasma energy, and its convergence with the mesh for the Fermi surface wasn't checked. With an eighth of the points on the mesh for the Fermi surface, the resistivity comes out within 1%, and the wire's differs by under 1%. The full mesh's density of states is within 3% of the converged one. The phonons' own mesh wasn't refined. At q = (0, 0, 0.5), q = (0, 0.5, 0.5), q = (0.5, 0, 0), q = (0.5, 0, 0.5), q = (0.5, 0.5, 0) and q = (0.5, 0.5, 0.5) in the reciprocal axes of the cell that is given, where a distortion would double the primitive cell, the phonons are merely interpolated, so an instability there could be missed."]}, "run_times": {"this_property": ["r²SCAN single point (24 atoms, 24 k-points): 28 s on 4 vCPUs (Intel Xeon).", "r²SCAN single point (24 atoms, 216 k-points): 30 s on 16 vCPUs (Intel Xeon).", "r²SCAN relaxation (24 atoms, 100 k-points, 2 steps): 21 s on 16 vCPUs (Intel Xeon).", "r²SCAN DFPT electron–phonon coupling with its ground state, Boltzmann resistivity and Eliashberg equations (24 atoms, 108 k-points, 4-point q-mesh, 2,048-point fine k- and q-mesh): 3.9 h on 60 vCPUs (Intel Xeon).", "Together these used 237 vCPU-hours."]}}